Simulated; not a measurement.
{"formula": "Sc2TiCo2", "space_group": "C2/c", "property": "orbital make-up of the electronic states", "method": {"name": "r²SCAN, with Löwdin's projections of the states", "program": "our DFT code", "known_error": "In our tests on 61 crystals, our DFT code and VASP agreed within 0.05 eV on a centre and 1 point on a share nine times in ten, but another choice of orbitals often changes a share by 10 to 60% of itself, and typically moves a centre by 0.1 eV, or by 0.3 for an early metal's d and 0.7 for a metal's p."}, "notes": ["Our DFT code projects the states on free atoms' orbitals, made orthogonal by Löwdin's method, and our own script averages over energy, so counts and shares are approximate.", "A shell's centre is the mean energy of the middle 80% of its filled states, over all its element's atoms, and its marks are the means around their 10% and 90% points. Its count includes its share of the bonds, so a formally empty shell has one too.", "Energies are from the Fermi level, and states are counted down to −12 eV, or −17 for Sc 3d and Ti 3d. A shell may have gaps between its marks, so its centre is a mean and needn't be a level. Weight in a distant band can pull a mark far out, and the centre too.", "Densities of states are of both spins, and are converged to about 5%, except beside narrow peaks and in dips. Those at the Fermi level are averaged over about 0.1 eV, so beside a steep edge they take in its tail.", "The rest of the states lies in shells that aren't named, such as most elements' outer s, or in no orbital, as between the atoms. Most metals' empty p shells aren't projected on, so their neighbours' counts and shares take in part of that weight.", "The d shell of Sc is wide enough to take in part of the neighbours' states, so its weight in the filled states and at the Fermi level can be too high.", "The remaining notes are on the crystal's structure and ground state.", "r²SCAN puts the magnetic metals Cr, Fe and Co too low in energy beside many of their compounds, so one that has been made can seem unstable, most of all where that element is among its competing phases."], "caution": "The crystal's structure or ground state is in some doubt; see the notes after the results.", "values": {"filled_shells": {"Sc 3d": {"electrons_per_atom": 1.8, "centre_eV": -1.84, "lower_mark_eV": -3.4, "upper_mark_eV": -0.3}, "Ti 3d": {"electrons_per_atom": 3.0, "centre_eV": -1.78, "lower_mark_eV": -3.2, "upper_mark_eV": -0.3}, "Co 3d": {"electrons_per_atom": 8.0, "centre_eV": -1.96, "lower_mark_eV": -3.0, "upper_mark_eV": -1.0}}, "states_at_the_fermi_level_per_eV_per_atom": 0.88, "mean_states_per_eV_per_atom_in_ranges_from_the_fermi_level": {"−1.5 to 0 eV": 1.11, "−0.3 to 0 eV": 0.83, "0 to 0.3 eV": 0.96, "0 to 1.5 eV": 1.19}, "shares_at_the_fermi_level_percent": {"Sc 3d": 33, "Ti 3d": 29, "Co 3d": 22, "the rest": 16}, "states_at_the_fermi_level_per_eV_per_atom_of_its_element": {"Sc 3d": 0.72, "Ti 3d": 1.27, "Co 3d": 0.49}}, "structure": {"cell": {"a": 9.123, "b": 5.215, "c": 7.107, "beta": 102.73}, "sites": [["Sc", "8f", 0.1468, 0.136, 0.1458], ["Ti", "4e", 0, 0.6106, 0.25], ["Co", "8f", 0.1407, 0.3519, 0.4995]], "relaxed_in": "r²SCAN", "starting_structure": "a calculated one from the Alexandria database"}, "ground_state": {"method": "r²SCAN", "program": "our DFT code", "energy_above_hull_meV_per_atom": 120, "magnetic_order": "antiferromagnetic", "kind_of_order_is_decided_in_this_method": false}, "notes_on_the_results": {"notes": ["Within 1.5 eV of the Fermi level the density of states, per eV and atom and averaged over about 0.1 eV, is highest (2.19) at the lower end of that range. Within 1.5 eV of the Fermi level it is lowest (0.64) at −0.50 eV.", "The remaining notes are on the crystal's structure and ground state.", "The magnetic order is undecided, since the lowest states are too close to rank with confidence. DFT often gives a metal weak moments that the real one lacks, so this one's may not be real."]}, "run_times": {"this_property": ["Our DFT code, r²SCAN single point with density of states (10 atoms, 320 k-points, 2,250-point k-mesh for the density of states, spin-polarised): 3.6 min on 16 vCPUs (AMD EPYC)."]}}